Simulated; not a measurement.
{"step": "BHOC(CF3)(CHC(CF3)(O))* → BOC(CF3)(CHC(CF3)(O))* + H*", "face": "Rh(111)", "about": "Part of a network of reactions for the thermal atomic layer deposition of Rh on itself. The slab was cut from the crystal at rev-vdW-DF2's lattice (a = 3.811 Å), and is 6.6 Å thick, with its lowest 50% of atoms held. In rev-vdW-DF2's tests of this slab with Cl, CO and an adatom, a finer k-mesh than the energies' moved an energy of adsorption by up to 0.01 eV (0.6%), a wider cell (where the site was the same) by 0.04 eV (2.1%), and more held layers by 0.06 eV (3.0%), where the percentages are of those energies' mean size. The clean slab has no moment in rev-vdW-DF2, but r²SCAN+rVV10 has a magnetic state that is 3 meV an atom lower, which isn't used.", "method": "Plane-wave PAW DFT in our DFT code. rev-vdW-DF2 made the structures and vibrations, from starts that learned potentials proposed, and r²SCAN+rVV10, optB88-vdW and RPBE are single points on those structures. optB88-vdW is close kin to rev-vdW-DF2, so their agreement shows little, and RPBE has no dispersion, so it binds large fragments too weakly. A star marks what is adsorbed. Each fragment is alone in its cell on a clean face, where a film that grows is crowded and rough. Energies are electronic, with no zero-point energy unless they say so. The slab is Rh100, with its lowest 50 atoms held, in a cell of 1.57 nm² by 25 Å, with a dipole correction. Its k-mesh is 2×2 shifted for structures and 3×3 for energies, which are extrapolated from a Gaussian smearing of 0.2 eV. Each energy had a search for lower electronic states. rev-vdW-DF2's also tested for a magnet, and the other methods have spin only where it found one. Wavenumbers are with the slab held still, so by the reduced mass the stretch of a bond to one of its atoms is too low, by up to about half where that atom is much the lighter. Reactants and products are each at their lowest found, and apart, from runs that aren't among those timed here. Atoms count as bonded within 1.22 times the sum of their covalent radii plus 0.1 Å, and hollows of different stacking aren't told apart.", "search": "The learned potential PET-MAD began 18 scans and 40 guesses with the bonds half made, and refined the lowest, which it also tried at 24 other places. Another learned potential climbed from 32 copies of the lowest tops. DFT tried 2 of the lowest paths, and a lower one may exist. Moves between sites and conformers are taken to be faster than the step. One calculator jumped between all these structures, which is the likely cause of any warning on its trajectory's energy.", "known_errors": ["Against 15 barriers of small molecules on Ru, Rh, Ir and NiAl, derived from measurements (three are those of functionals that match molecular beams, one of them RPBE), the mean absolute error was 0.41 eV (46% of the mean size) in rev-vdW-DF2, 0.50 (55%) in r²SCAN+rVV10, 0.35 (39%) in optB88-vdW and 0.16 (18%) in RPBE. On average rev-vdW-DF2 put the 7 from the gas 0.56 eV (77%) too low, the 5 splittings on the surface 0.29 eV (31%) too low and the 3 recombinations 0.28 eV (22%) too high. In rev-vdW-DF2, 29 differences between them of over 0.2 eV (0.87 on average) were 58% off, and 86% had the right sign. So rev-vdW-DF2 missed our pass mark (0.2 eV and 25%, with differences under 50% off and 85% right in sign). RPBE met it. Trends between faces are barely tested. No measured case had a halogen, a precursor or a large ligand, or was on Mo or a silicide.", "A random 162 steps were searched again on PET-MAD alone, about three times as hard and from another seed. In rev-vdW-DF2 its top was over 0.1 eV lower (about 14% of a typical barrier) in 24, and that much higher in 11. Only 10 of the lower ones were converged saddles that lead to the products, and those were at most 0.5 eV lower.", "As a test of the program alone, VASP made r²SCAN+rVV10 single points on the same structures for 1099 steps of smaller fragments without spin. Its barriers differed from our DFT code's by a mean 0.004 eV (0.6% of their mean size), and by at most 0.03."], "outcome": "The top is a saddle that was converged on DFT's forces, with a negative curvature along its mode. DFT relaxations from its two sides gave the structures before and after it. Those could stop at 0.05 eV/Å, so either may be a shelf and no true minimum.", "top_above_the_reactants_eV": {"rev-vdW-DF2": 0.04, "r²SCAN+rVV10": 0.03, "optB88-vdW": 0.03, "RPBE": 0.02, "range": "0.02 eV, of values near zero (0.01 eV without RPBE)"}, "reaction_energy_eV": {"rev-vdW-DF2": -0.09, "r²SCAN+rVV10": -0.1, "optB88-vdW": -0.07, "RPBE": -0.08, "range": "0.03 eV, of values near zero (0.03 eV without RPBE)", "signs": "agree"}, "rates": {"about": "By transition-state theory, at kT/h over the highest in free energy of the top and the two sides, with no tunnelling, diffusion or count of equivalent paths. Where two fragments meet, a constant is per site, and is to be multiplied by both coverages. The adsorbate's atoms vibrate harmonically on a rigid slab, with imaginary modes and those under 50 cm⁻¹ raised to that, which understates the entropy of what is loosely bound.", "°C": [200, 300, 400], "forward": "In every method its free energy only falls, so it's at the theory's ceiling of kT/h, about 1e13 per s.", "backward": {"rev-vdW-DF2_zero_point_change_to_the_top_eV": -0.02, "rev-vdW-DF2_prefactor_over_the_top_at_300_°C_per_s": "1.4e+13", "log10_rate_constant_per_s": {"rev-vdW-DF2": [11.8, 12.1, 12.3], "r²SCAN+rVV10": [11.7, 12.0, 12.2], "optB88-vdW": [12.0, 12.2, 12.4], "RPBE": [11.9, 12.2, 12.4], "range": [0.3, 0.2, 0.2], "range_without_RPBE": [0.3, 0.2, 0.2]}}}, "in_rev-vdW-DF2": {"apart": {"BHOC(CF3)(CHC(CF3)(O))*": "B to 3 Rh; H to 1 Rh; C to 1 Rh (×3); O to 2 Rh", "BOC(CF3)(CHC(CF3)(O))*": "B to 3 Rh; C to 1 Rh (×3); O to 2 Rh", "H*": "H to 3 Rh"}, "along_the_path": {"before": {"eV_against_the_top_on_the_structures_mesh": -0.04, "parting_B1–H2_Å": 1.44, "bonded": "B to 3 Rh; H to 1 Rh; C to 1 Rh (×3); O to 2 Rh"}, "top": {"eV_against_the_top_on_the_structures_mesh": 0.0, "parting_B1–H2_Å": 1.94, "bonded": "B to 3 Rh; H to 1 Rh; C to 1 Rh (×3); O to 2 Rh"}, "after": {"eV_against_the_top_on_the_structures_mesh": -0.17, "parting_B1–H2_Å": 3.32, "bonded": "B to 3 Rh; H to 3 Rh; C to 1 Rh (×3); O to 2 Rh"}}, "at_the_top": {"bonds_to_the_slab_Å": {"B1–Rh(s)": [2.07, 2.07, 2.11], "H2–Rh(s)": [1.59], "C4–Rh(s)": [2.16], "C5–Rh(s)": [2.22], "C7–Rh(s)": [2.08], "O8–Rh(s)": [2.2, 2.22]}, "own_bonds_Å": {"B1–O3": 1.38, "O3–C4": 1.42, "C4–C5": 1.44, "C5–C7": 1.48, "C7–O8": 1.37, "C7–C9": 1.53, "C9–F10": 1.36, "C9–F11": 1.36, "C9–F12": 1.35, "C4–C13": 1.53, "C13–F14": 1.35, "C13–F15": 1.35, "C13–F16": 1.35}, "bader_charge_e": -0.49, "bader_charges_e": {"B1": 1.05, "O3": -1.27, "C4": 0.43, "C5": -0.07, "C7": 0.52, "O8": -0.93, "C9": 1.74, "F10": -0.64, "F11": -0.64, "F12": -0.61, "C13": 1.76, "F14": -0.64, "F15": -0.64, "F16": -0.61}, "work_function_eV": {"clean": 5.42, "with_it": 5.66}, "d_band_centre_of_the_bonded_atoms_when_clean_eV": -1.77, "largest_move_of_a_slab_atom_Å": 0.33, "wavenumbers_cm-1": "210i 50 55 58 60 71 81 117 160 199 212 227 253 293 300 326 353 363 386 415 428 439 475 485 512 546 562 604 644 683 732 759 769 884 951 975 1065 1075 1084 1096 1145 1164 1177 1212 1231 1391 1960 3064", "structure_Å": "B1 0.00 0.00 1.37; H2 1.67 -0.89 1.80; O3 -0.64 0.36 2.54; C4 -1.84 1.08 2.34; C5 -1.85 2.51 2.20; H6 -2.71 3.02 2.63; C7 -0.67 3.40 2.00; O8 0.56 2.84 1.77; C9 -0.60 4.52 3.04; F10 -1.78 5.19 3.15; F11 0.37 5.43 2.77; F12 -0.32 4.01 4.27; C13 -2.90 0.48 3.27; F14 -3.15 -0.82 2.98; F15 -4.07 1.15 3.21; F16 -2.47 0.53 4.56; Rh(s) -1.25 -0.88 -0.03; Rh(s) 1.51 -0.82 0.22; Rh(s) 0.23 1.58 0.00; Rh(s) -2.48 1.50 0.33; Rh(s) -1.20 3.91 0.05; Rh(s) 1.54 3.86 0.07"}}, "notes": ["Whatever has over nine atoms other than H is in a wider cell than the rest. Each energy is taken against its own cell's clean slab."], "run_times": ["a search for a fragment's poses with the learned potential PET-MAD (116 atoms): 881 s on 16 vCPUs (AMD EPYC).", "a search for a step's saddles with the learned potential PET-MAD (116 atoms): 1,119 s on 16 vCPUs (AMD EPYC).", "rev-vdW-DF2 search for a saddle and its ends in our DFT code, with the learned potential PET-MAD choosing the steps (116 atoms): 1,212 s on 16 vCPUs (AMD EPYC).", "rev-vdW-DF2 relaxation of a slab in our DFT code (100 atoms): 59 s on 16 vCPUs (AMD EPYC).", "rev-vdW-DF2 single point on a slab in our DFT code, with a search for lower electronic states, 3 runs (100 to 116 atoms): 37 to 1,759 s each on 16 vCPUs (AMD EPYC, Intel Xeon).", "r²SCAN+rVV10 single point on a slab in our DFT code, with a search for lower electronic states, 2 runs (100 to 116 atoms): 352 to 597 s each on 16 vCPUs (AMD EPYC, Intel Xeon).", "optB88-vdW single point on a slab in our DFT code, with a search for lower electronic states, 2 runs (100 to 116 atoms): 75 to 537 s each on 16 vCPUs (AMD EPYC, Intel Xeon).", "RPBE single point on a slab in our DFT code, with a search for lower electronic states, 2 runs (100 to 116 atoms): 57 to 102 s each on 16 vCPUs (AMD EPYC).", "searches for saddles and their ends with a learned potential, and not DFT (116 atoms): 34 s on one shared H100.", "rev-vdW-DF2 force constants of an adsorbate by finite differences in our DFT code, 3 runs (116 atoms): 1,439 to 5,330 s each on 16 vCPUs (Intel Xeon)."]}